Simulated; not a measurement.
{"formula": "Ca2CoF6", "space_group": "P2_1/c", "property": "refractive index and optical absorption", "method": {"name": "r²SCAN+U by independent particles, moved to HSE06's gap, without excitons, local fields, phonons or spin–orbit coupling", "program": "dft", "known_error": "We have no test on magnets, and in our tests on 54 other crystals with direct gaps over 1.2 eV, it missed the refractive index measured below the gap by 3% on average."}, "notes": ["In a magnet one shift for all transitions is crude, and those within an ion's own shell, which colour many such crystals, are missing.", "The onsets share the error of HSE06's gap. In our tests on 44 magnetic insulators of 3d metals, HSE06 missed the measured gap, mostly an edge of absorption, by 0.7 eV on average, and was usually too wide.", "Coordinates of k are in the reciprocal axes of the conventional cell.", "The remaining notes are on the crystal's structure and ground state.", "In our tests on five chlorides and bromides, the gap in r²SCAN with a U was up to 1.5 eV too narrow. We have tested no fluoride, whose gap may be several eV too narrow.", "r²SCAN+U can choose the wrong magnetic order, or give one to a crystal that really has none."], "caution": "The crystal's structure or ground state is in some doubt; see the notes after the results.", "structure": {"cell": {"a": 5.475, "b": 5.779, "c": 8.929, "beta": 118.87}, "sites": [["Ca", "4e", 0.3101, 0.0899, 0.7668], ["Co", "2a", 0, 0, 0], ["F", "4e", 0.0595, 0.085, 0.231], ["F", "4e", 0.2628, 0.7192, 0.0972], ["F", "4e", 0.3577, 0.1741, 0.056]], "relaxed_in": "r²SCAN+U (U = 2.3 eV on Co)", "starting_structure": "a calculated one from the Alexandria database"}, "values": {"refractive_index_at_long_wavelengths": 1.47, "electronic_permittivity": 2.16, "refractive_index_at_589_nm": 1.48, "refractive_index_at_589_nm_by_polarisation": {"at 7° from c": 1.46, "along b": 1.48, "nearly perpendicular to the bc plane": 1.48}, "birefringence_at_long_wavelengths": 0.018, "birefringence_at_589_nm": 0.018, "abbe_number": 87, "onset_of_direct_absorption_at_1_per_μm_eV": 7.68, "onset_above_band_gap_eV": 2.62, "onset_of_direct_absorption_at_10_per_μm_eV": 8.98, "direct_absorption_at_589_nm_per_μm": 0, "efficiency_of_an_ideal_solar_cell_0.5_μm_thick_by_direct_absorption_percent": 0.0}, "ground_state": {"method": "r²SCAN+U", "program": "dft", "energy_above_hull_meV_per_atom": 81, "magnetic_order": "ferromagnetic", "kind_of_order_is_decided_in_this_method": false}, "notes_on_the_results": {"notes": ["Every transition is moved up by 1.16 eV, which makes the least direct gap 5.06 eV, as in HSE06. That is also its band gap.", "The transition across r²SCAN+U's least direct gap, at the zone-boundary point k = (0.5, 0, 0), is forbidden or nearly so: its Kane energy 2|p|²/m is under 0.01 eV. No transition at that point up to 3.0 eV higher has a mean Kane energy of 1 eV.", "Direct absorption that is under 1 per μm, but can still matter in a thick piece, begins at the least direct gap of 5.06 eV.", "Some polarisation reaches 1 per μm at 7.66 eV, and at 7.78 eV all of them do, a spread of 0.12 eV. The first polarisation lies at 39° from a and the last at 17° from c, 83° apart.", "The remaining notes are on the crystal's structure and ground state.", "The magnetic order is undecided, since the lowest states are too close to rank with confidence."]}, "run_times": {"this_property": ["HSE06 single point with band energies (18 atoms, 24 k-points, bands at 4 k-points, spin-polarised): 67 s on 16 vCPUs (AMD EPYC).", "r²SCAN+U single point with independent-particle optics (18 atoms, 180 k-points, 90-point k-mesh for the optics, 166 bands, k·p interpolation between the k-points, spin-polarised): 62 s on 16 vCPUs (AMD EPYC).", "r²SCAN+U single point with independent-particle optics (18 atoms, 180 k-points, 1 k-point for the optics, 62 empty bands, spin-polarised): 87 s on 16 vCPUs (AMD EPYC).", "Together these used 58 vCPU-minutes."]}}